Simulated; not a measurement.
{"formula": "Y4GeS3", "space_group": "I4/mmm", "property": "relaxed structure and formation energy", "method": {"name": "r²SCAN", "program": "dft", "known_error": "On compounds other than oxides and halides in our tests, it missed measured formation enthalpies by 0.06 eV per atom and volumes by 1.6% on average. Its competing phases and elements may have used any of our builds. Put on one zero, their energies agreed within 0.13 meV per atom in nine of ten, but about one magnetic run in fifty ended in another state."}, "notes": ["A learned potential took the relaxation's first steps, and DFT finished it. No distortion of lower symmetry was looked for, except any that an order of spins or orbitals brings, so the crystal may be unstable against one.", "The hull is built from a list of measured and predicted phases of these elements, in the same method. Most of those were relaxed by a learned potential and then loosely by DFT, which in a few left the potential's cell as it was.", "In our tests the cohesive energies of 22 transition metals missed by 0.4 eV per atom on average, and a compound carries its elements' errors in proportion.", "The states at the Fermi level are averaged over about 0.1 eV.", "A label such as Y1 counts that element's sites, in the structure's order.", "The formation energy is relative to hcp Y (ferromagnetic in r²SCAN, unlike the real metal; the moments lower that metal by about 40 meV per Y atom), diamond Ge and orthorhombic S₈."], "caution": "Some of these results are doubtful; see the notes after them.", "structure": {"cell": {"a": 5.625, "c": 11.271}, "sites": [["Y", "4c", 0, 0.5, 0], ["Y", "4e", 0, 0, 0.2488], ["Ge", "2a", 0, 0, 0], ["S", "2b", 0, 0, 0.5], ["S", "4d", 0, 0.5, 0.25]], "relaxed_in": "r²SCAN", "before_relaxation": {"source": "a calculated one from the Alexandria database", "space_group": "I4/mmm", "cell": {"a": 5.636, "c": 11.295}, "sites": [["Y", "4c", 0, 0.5, 0], ["Y", "4e", 0, 0, 0.2497], ["Ge", "2a", 0, 0, 0], ["S", "2b", 0, 0, 0.5], ["S", "4d", 0, 0.5, 0.25]]}}, "values": {"formation_energy_eV_per_atom": -2.038, "energy_above_hull_meV_per_atom": 0, "cohesive_energy_eV_per_atom": 5.69, "band_gap_eV": 0.0, "states_at_fermi_level_per_eV_per_atom": 0.31, "unenhanced_sommerfeld_coefficient_mJ_per_K2_per_mol_of_atoms": 0.72, "density_g_per_cm3": 4.88, "volume_Å3_per_atom": 22.29, "magnetic_order": "none", "dimensions_of_bonding": 3, "is_polar": false, "nearest_neighbours_Å": {"Y–Ge": 2.8, "Y–S": 2.81}, "neighbours": {"Y1": "2 Ge at 2.81 Å and 4 S (2 at 2.81 and 2 at 2.82 Å)", "Y2": "1 Ge at 2.80 Å and 5 S (4 at 2.81 and 1 at 2.83 Å)", "Ge": "6 Y (2 at 2.80 and 4 at 2.81 Å) [octahedron]", "S1": "6 Y (4 at 2.81 and 2 at 2.83 Å)", "S2": "6 Y (4 at 2.81 and 2 at 2.82 Å)"}, "shortest_distances_of_other_pairs_Å": {"Y–Y": 3.97}, "lowest_mixture_of_other_formulas": [{"formula": "Y5GeS4", "space_group": "I4/m", "share_of_atoms": 0.625, "formation_energy_eV_per_atom": -2.082, "structure_is_from": "Alexandria"}, {"formula": "Y3GeS2", "space_group": "Immm", "share_of_atoms": 0.375, "formation_energy_eV_per_atom": -1.944, "structure_is_by_analogy": true}], "energy_above_that_mixture_meV_per_atom": -8}, "notes_on_the_results": {"notes": ["Through its 4 S, Y1 shares edges with 4 Y, and corners with 12 Y (Y–S–Y 90 to 180°). Through its 5 S, Y2 shares edges with 8 Y, and corners with 9 Y (Y–S–Y 90 to 180°). That count leaves out Ge.", "Learned potentials relaxed some other structures of this formula and put them higher, and DFT didn't calculate them, so one may still be lower. The nearest is in space group R-3m, and is estimated to lie about 55 meV per atom higher.", "The relaxed crystal is itself among the listed phases, one built by analogy with a form of Ce₄GeS₃.", "No lower state came from starting with parallel spins."]}, "run_times": {"relaxation_and_ground_state": ["The learned potential PET-MAD, first guess at the structure, which DFT may not use (8 atoms): 9 s on 4 vCPUs (Intel Xeon).", "r²SCAN single point, 5 runs (8 atoms): from 8 s (200 k-points, light settings) to 15 s (600 k-points) on 4 vCPUs (AMD EPYC), summing to 56 s.", "r²SCAN relaxation (8 atoms, 200 k-points, 4 steps): 16 s on 4 vCPUs (AMD EPYC).", "r²SCAN relaxation (8 atoms, 600 k-points, 4 steps): 11 s on 16 vCPUs (AMD EPYC).", "r²SCAN single point with band energies (8 atoms, 245 k-points, bands at 114 k-points): 24 s on 4 vCPUs (AMD EPYC).", "Together these used 9.9 vCPU-minutes."]}}